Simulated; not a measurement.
{"formula": "TmBi", "space_group": "Fm-3m", "property": "Seebeck coefficient against doping and temperature", "of": {"carriers": "electrons"}, "method": {"name": "Boltzmann equation at a constant relaxation time, on HSE06's bands without spin–orbit coupling, as our own script fitted them to its levels and r²SCAN's", "program": "Our DFT code and BoltzTraP2 26.3.1", "known_error": "In our tests on five undoped semimetals at 300 K, it had the wrong sign in two, and missed the measured coefficients by 8 to 79 μV/K, while it gave another, Fe₂VAl, a false gap of about 1 eV. In later tests with our DFT code on ScAs and WSi₂, whose bands overlap by over 1 eV, it had the right signs, and missed their small coefficients by up to 7 μV/K. Our only test on a doped crystal whose bands overlap by over 0.1 eV in r²SCAN was Cu₃SbSe₄, which is really a semiconductor, and there it missed measured coefficients by up to 370 μV/K. Those tests were with spin–orbit coupling."}, "notes": ["Each mass is that of one parabolic band with as many electrons and the same conductivity or Seebeck coefficient. Those are of the electrons alone, and count the undoped crystal's own among them.", "While one sign of carrier conducts, the coefficient depends on how the relaxation time changes with energy, and not on its length. The second set of values has scattering in proportion to the density of states, which in doped crystals missed measurements by more, nearly always falling short, and sometimes had the wrong sign. Among undoped semimetals it had the measured sign in CoSi, NbP, NbAs, TaAs and ScAs, but on r²SCAN's bands not in Fe₂VAl.", "Doping only moves the Fermi level in the static crystal's bands, which is crude at 10²¹ per cm³. Phonon drag and polarons are left out, and whether the crystal can be so doped or so heated isn't calculated.", "The remaining notes are on the crystal's structure and ground state.", "Tm is calculated as trivalent, with its 4f electrons held in the core, so their moment and levels are left out. Its PAW file is pslibrary's, regenerated with an added f projector that was set by agreement with VASP.", "The ground state's values with spin–orbit coupling are our DFT code's without it, plus the changes that VASP finds in r²SCAN, since our DFT code can't add it with our PAW files that hold 4f electrons in the core."], "caution": "Some of these results are doubtful; see the notes after them.", "values": {"net_doping_per_cm3": [1e+18, 1e+19, 1e+20, 1e+21], "seebeck_coefficient_microvolt_per_K": {"300 K": [-5, -6, -6, -9], "600 K": [-11, -11, -12, -17], "900 K": [-15, -15, -17, -26]}, "seebeck_coefficient_with_scattering_by_density_of_states_microvolt_per_K": {"300 K": [-1, -1, -1, -1], "600 K": [-1, -1, -1, -2], "900 K": [0, 0, -1, -4]}, "conductivity_over_relaxation_time_1e18_per_ohm_m_s": {"300 K": [110, 110, 110, 150], "600 K": [110, 110, 110, 150], "900 K": [110, 110, 120, 150]}, "undoped_seebeck_coefficient_microvolt_per_K": {"300 K": -5, "600 K": -11, "900 K": -15}, "undoped_seebeck_coefficient_with_scattering_by_density_of_states_microvolt_per_K": {"300 K": -1, "600 K": -1, "900 K": 0}, "undoped_conductivity_over_relaxation_time_1e18_per_ohm_m_s": {"300 K": 110, "600 K": 110, "900 K": 110}, "undoped_carriers_of_each_sign_per_cm3": {"300 K": 4.1e+20, "600 K": 4.2e+20, "900 K": 4.5e+20}, "fermi_level_above_the_conduction_band_bottom_eV": {"300 K": [0.37, 0.37, 0.4, 0.63], "600 K": [0.36, 0.37, 0.39, 0.63], "900 K": [0.36, 0.36, 0.39, 0.62]}, "conductivity_mass_in_electron_masses": {"300 K": [0.21, 0.21, 0.22, 0.27], "600 K": [0.22, 0.22, 0.22, 0.27], "900 K": [0.22, 0.22, 0.23, 0.28]}, "seebeck_mass_in_electron_masses": {"300 K": [0.51, 0.51, 0.52, 0.6], "600 K": [0.52, 0.52, 0.53, 0.61], "900 K": [0.54, 0.54, 0.54, 0.62]}, "highest_power_factor_over_relaxation_time_1e10_W_per_m_K2_s": {"300 K": 1.1, "600 K": 4.4, "900 K": 9.7}, "doping_at_that_power_factor_per_cm3": {"300 K": 1e+21, "600 K": 1e+21, "900 K": 1e+21}, "seebeck_coefficient_at_that_power_factor_microvolt_per_K": {"300 K": -9, "600 K": -17, "900 K": -26}, "overlap_of_these_bands_eV": 1.05}, "structure": {"cell": {"a": 6.195}, "sites": [["Tm", "4a", 0, 0, 0], ["Bi", "4b", 0.5, 0.5, 0.5]], "relaxed_in": "r²SCAN+rVV10", "starting_structure": "a calculated one from the Materials Project"}, "ground_state": {"method": "r²SCAN+rVV10", "program": "our DFT code", "energy_above_hull_meV_per_atom": 0, "magnetic_order_without_4f_moments": "none"}, "notes_on_the_results": {"notes": ["The bands are r²SCAN's, corrected by a fit to HSE06's own levels at 58 k-points. Near the edges the fit misses a point that is left out of it by about 1 meV, on average.", "The bands have an overlap of 1.05 eV, against an overlap of 1.03 eV in r²SCAN. A narrow gap or an overlap can change much with the method, and these results with it. The 4f electrons of Tm are held in the core. That leaves out their moments, which would scatter the carriers, and their levels, which may lie in the gap and trap them.", "Within 0.3 eV of their bottom, the conduction bands have minima at X (3 valleys). Valleys with a barrier of under 15 meV between them count as one.", "These bands leave out spin–orbit coupling, which our DFT code can't give with the PAW files that we made to hold 4f in the core. It would change the coefficient wherever it splits or moves a band's edge. In VASP's r²SCAN, the bands have an overlap of 1.51 eV with it, and an overlap of 1.02 eV without.", "BoltzTraP2 interpolated the bands from 599 k-points that symmetry leaves distinct, and misses further points in and around the overlap by about 2 meV.", "If the real crystal has a gap, even HSE06 may leave it too narrow or closed, since the structure was relaxed without one, which can move the bonds that set it.", "The undoped crystal's own electrons and holes change the coefficient by 10 μV/K or more up to 10²⁰ per cm³ at 300 K, up to 10²¹ at 600 K and up to 10²¹ at 900 K, and the second set's often at heavier doping and lower temperature too. Those values hang on the overlap, and on giving electrons and holes the same relaxation time.", "The undoped values hang on the overlap, and the coefficient above all on the assumption that electrons and holes have the same relaxation time.", "The highest power factor is sought among the dopings of 10¹⁷ to 10²¹ per cm³ that give the coefficient the carriers' own sign, and leave the Fermi level within 0.5 eV of the overlap. At 300, 600 and 900 K it is still rising at one of those limits. At 300, 600 and 900 K its coefficient is under 100 μV/K in size, so the carriers' own conduction of heat would leave a poor thermoelectric."]}, "run_times": {"this_property": ["Our DFT code, r²SCAN single point, 2 runs (2 atoms): 6 s (6×6×6 k-mesh) and 10 s (15×15×15 k-mesh) on 4 vCPUs (Intel Xeon).", "Our DFT code, r²SCAN single point with band energies, 8 runs (2 atoms): from 7 s (1,024 k-points, bands at 10 k-points) to 13 s (1,024 k-points, bands at 244 k-points) on 4 vCPUs (Intel Xeon), summing to 74 s.", "Gaussian-process model of a hybrid's correction to the bands, 3 runs: 2 to 3 s each on 4 vCPUs (AMD EPYC), summing to 7 s.", "Our DFT code, HSE06 single point with band energies, 2 runs (2 atoms, 5×5×5 k-mesh, light settings): 44 s (bands at 20 k-points) and 73 s (bands at 28 k-points) on 16 vCPUs (Intel Xeon).", "BoltzTraP2, band interpolation and Boltzmann transport (2 atoms, 6 bands, 599 irreducible k-points): 45 s on 4 vCPUs (AMD EPYC).", "BoltzTraP2, band interpolation and search for valleys (2 atoms, 6 bands, 599 irreducible k-points): 50 s on 4 vCPUs (AMD EPYC).", "Together these used 44 vCPU-minutes."]}}